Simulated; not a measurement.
{"formula": "Sr3Ag3Au", "space_group": "C2/m", "property": "Mössbauer parameters", "of": {"nucleus": "197Au"}, "method": {"name": "r²SCAN", "program": "dft", "known_error": "Those of linear gold(I) were 11 to 38% too small, and those of square-planar gold(III) up to 1.9 mm/s off, most of all where the measured one is near zero."}, "notes": ["Spin–orbit coupling is left out, which can move the gradients at and beside Au. In our tests it moved some heavy elements' by next to nothing, and Bi's in Bi₂Se₃ by over half.", "The line was fitted to shifts from −1.47 to +2.45 mm/s, so one outside that range may be further off."], "structure": {"cell": {"a": 11.507, "b": 4.591, "c": 16.259, "beta": 109.08}, "sites": [["Sr", "4i", 0.051, 0, 0.3944], ["Sr", "4i", 0.1045, 0, 0.9223], ["Sr", "4i", 0.2511, 0, 0.2383], ["Ag", "4i", 0.373, 0, 0.4579], ["Ag", "4i", 0.3957, 0, 0.922], ["Ag", "4i", 0.4618, 0, 0.7685], ["Au", "4i", 0.2521, 0, 0.6172]], "relaxed_in": "r²SCAN", "starting_structure": "a calculated one from the Alexandria database"}, "values": {"sites": {"Au": {"isomer_shift_mm_per_s": null, "quadrupole_splitting_mm_per_s": 1.8, "Vzz_1e21_V_per_m2": 16.5, "asymmetry": 0.39, "Vzz_axis": "at 86° to its shortest bond (to Ag)"}}}, "ground_state": {"method": "r²SCAN", "program": "dft", "energy_above_hull_meV_per_atom": 35, "magnetic_order": "none"}, "notes_on_the_results": {"notes": ["The parameters are for atoms at rest. Velocities are for the γ ray of 77.3 keV. The splitting has the sign of eQVzz, for the ground level's tabulated quadrupole moment Q of +547 mb (Stone, IAEA, INDC(NDS)-0833, 2021).", "At Au the isomer shift comes out as +5.66 mm/s.", "By Löwdin's projections in the DFT code, Au's d orbitals hold 9.74 electrons, and dxy + dx²−y² − (dxz + dyz)/2 − dz² is 0.00, with z along the axis of Vzz. These counts move charge from anions to cations, so they compare only between sites with like neighbours, and to about 0.03 electron. A positive imbalance makes Vzz more positive, but uneven p orbitals, which aren't counted, often outweigh it.", "The isomer shift is against a source in Pt, from the density at the nucleus by a straight line that is fitted to the measured shifts of 12 sites. It misses those by nearly a fifth of their range, so the shift isn't given as a value."]}, "run_times": {"this_property": ["r²SCAN single point with electric field gradients (14 atoms, 540 k-points): 42 s on 16 vCPUs (Intel Xeon).", "r²SCAN single point with electric field gradients on a coarser k-mesh as a check (14 atoms, 225 k-points): 2.0 min on 4 vCPUs (Intel Xeon).", "r²SCAN single point (14 atoms, 225 k-points): 27 s on 16 vCPUs (AMD EPYC).", "Together these used 27 vCPU-minutes."]}}